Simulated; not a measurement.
{"property": "capture of carriers at a defect's level", "host": "wurtzite GaN", "formula": "GaN", "space_group": "P6_3mc", "defect": "Fe on a site of Ga next to a vacancy of Ga", "symbol": "Fe_Ga–v_Ga", "level": "(-2/-3)", "series": ["Capture at the levels of Fe_Ga–v_Ga in wurtzite GaN", "Capture at the (-2/-3) level of Fe_Ga in wurtzite GaN, alone and with a neighbouring defect", "Capture at the (-2/-3) level of v_Ga in wurtzite GaN, alone and with a neighbouring defect"], "method": "Every value is calculated by DFT, and not measured, in our plane-wave PAW DFT code. Each is under its method's name: the screened hybrid HSE06; DD-r²SCAN, which is r²SCAN with a share of 1/ε∞ = 0.184 of unscreened exact exchange; the middle-range hybrid HISS; or plain r²SCAN, whose gap is too narrow. The cell has 156 sites, on r²SCAN's lattice, with one mean-value k-point and smooth cutoffs centred on 480 eV (HSE06 and HISS) and 510 eV (DD-r²SCAN and r²SCAN). Each charge's start came from a search of many sites, shapes and spins in r²SCAN and HSE06, on an earlier build. HSE06 relaxed those starts. To find two states that a downhill path joins, one charge's structure is then given the other charge and relaxed. Each method relaxed both states at those spins, and followed each along the line through the minima, with closed shells kept unpolarised. Lower electronic states were searched for at both minima's structures, and not at the other points. The points take a looser SCF tolerance than the default, which moved a test's energy by under 0.2 meV. Where the carrier leaves its orbital on the defect, the difference of the two curves is extended as a straight line. Levels have Kumagai and Oba's correction (Phys. Rev. B 89, 195205), and count from that method's own band edges. The ions beyond the cell are added, as a second vibration that a point charge displaces, to the relaxation energies, Huang–Rhys factors, light, barriers and cross-sections. Cross-sections follow Alkauskas, Yan and Van de Walle (Phys. Rev. B 90, 075202), on each method's anharmonic curves. All take HSE06's electron–phonon coupling with the bands within 26 meV of the edge, uncorrected for the cell's charge, and a point charge's Sommerfeld factor at HSE06's harmonic mean mass. That analysis is by our own code. There is no spin–orbit coupling, dispersion term, vibrational entropy or narrowing of the gap by vibrations.", "lab_check": {"result": "This kind missed most of the marks that were set before it was compared with measurements. Only its levels passed. The figures are HSE06's, mostly for Si, Ge and GaN, and no gate oxide or silicon nitride was checked.", "levels": "Passed in HSE06 and DD-r²SCAN, and missed in the other two. 55 of 57 were found, and missed by 0.13 eV on average (10% of the gap), and by up to 0.67. DD-r²SCAN's missed by 0.13, HISS's by 0.18 and r²SCAN's by 0.28. Differences within a host missed by 0.14 eV, which is 90% of their mean size, though those over 0.2 eV had the right sign in 93% of pairs. The only three in oxides (Ga₂O₃ and ZnO) were all about 0.4 eV too shallow (34 to 71% of their depth). HSE06's gaps of GaN and AlN are 8% too narrow, and the other hybrids' 5 to 16% too wide. Oxides' gaps may be further off.", "relaxation_energies": "Missed. 20 were too large by 0.17 eV on average (53% of the measured mean), as an offset and not a factor, and the other hybrids' were larger still. In GaN about 0.07 eV of that comes from how the measured ones are defined. Changes within a host were good to 28%, and those over 0.1 eV had the right sign in 96% of pairs. Ten phonon energies were 37% too low, largely as they leave out the ions beyond the cell.", "light": "Missed. All 16 energies were too low, by 0.45 eV on average (17%; DD-r²SCAN's missed by 12% and HISS's by 11%) and by up to 1.3 in ZnO, though changes over 0.2 eV within a host all had the right sign. Ten widths in GaN were within 11% on average, but their order was unreliable.", "cross_sections": "Missed badly. 30 of 44 got a value. The 16 that release under three times their relaxation energy were off by a median factor of 10, and by up to 10⁵. The other 14 were off by a median factor of about 6,000, and by up to 10¹⁰ or more, nearly all too low, as were all 7 at attractive centres.", "barriers": "Missed. The cross-sections' own had a value for only 11, which missed by 0.02 eV on average, or as much as their size. Of the 16 classical barriers on the curves, 8 were under 0.1 eV, and the rest were 0.12 to 2.3 eV. So a high barrier or a small cross-section here doesn't show that the real capture is slow."}, "known_error": "A random sample, of 69 levels of 25 defects, was repeated in HSE06 in a cell about twice as large, at one k-point. In gaps over 2 eV the levels moved by 0.3% of the gap on average, the relaxation energies by 1.5% of their mean and the barriers by 5% of theirs. In narrower gaps those were 1.3%, 7% and 27%, the last mostly in a few cases. Cross-sections typically moved under twofold, but at worst by over 10⁵ (in Ge). By the later, fuller set of those repeats, about one in nine distances between the minima, and one in seven Huang–Rhys factors, moved by 10% or more. Searching 26 crossings in all coordinates changed their barriers by about 20% of their mean, and lowered 5 by over 0.1 eV. In a small cell, VASP's HSE06 repeated 172 sums of the two relaxation energies to 0.3% of their mean in the wider gaps, and to 0.5% in the narrower. In one more it ended in another electronic state, and was 55% higher. A barrier that rests on an extended curve is rough. Searching 61 defects again, with three times the random moves, found a lower state at 7 of their 183 stable charges (4%).", "definitions": "Q is the mass-weighted distance along the straight line from the higher charge's minimum (x = 0) to the lower's (x = 1). A charge's relaxation energy is its energy at the other's structure above its own minimum. Its phonon energy is from the cell's curvature along Q about that minimum, and its Huang–Rhys factor counts the phonons in its relaxation. A barrier on the curves is the least classical energy at which the two states meet, with the carrier at its band's edge. Tunnelling or a crossing off the line can make a real activation energy far lower, and a repulsive centre's field adds to it. Marcus's is (released − λ)²/4λ, for the mean relaxation energy λ, where the two are within twofold. A capture is inverted if it releases more than the final charge's relaxation energy. Light's energies are vertical ones, between the level and that band's edge. They're given where they lie in the gap and both charges keep the carrier on the defect, and don't show that it glows. A width is at half height, for a Gaussian. It takes one vibration along the line for all those in the cell, and so is narrower than they would give wherever soft and stiff ones both take part. A cross-section is for direct capture by many phonons alone, into one final structure, and is the coefficient over √(3kT/m), with the density-of-states mass. It leaves out capture through excited or hydrogen-like states, other vibrations, Auger capture and light, so a real one can be far larger. The carrier is taken to be in its band, though many oxides trap holes by themselves. A host's atom between the sites, with an empty site beside it, has sometimes just swung aside by about 1 Å, with its bonds whole. A small v is a vacancy.", "notes_with_values_in_HSE06_unless_they_name_another_method": ["Some of these results are doubtful; see the notes after them."], "band_gap_eV": {"HSE06": 3.21, "DD-r²SCAN": 3.69, "HISS": 4.06, "r²SCAN": 2.36}, "level_above_valence_band_eV": {"HSE06": 2.21, "DD-r²SCAN": 2.5, "HISS": 2.64, "r²SCAN": 1.73}, "distance_between_the_minima_u½Å": {"HSE06": 1.66, "DD-r²SCAN": 1.66, "HISS": 1.7, "r²SCAN": 1.4}, "longest_move_of_an_atom_Å": {"HSE06": 0.1, "DD-r²SCAN": 0.11, "HISS": 0.11, "r²SCAN": 0.08}, "part_of_each_relaxation_energy_from_ions_beyond_the_cell_eV": 0.14, "states": [{"charge": -2, "net_spin_μB": 6, "structure_in_HSE06": "One Fe lies on a 4-fold site of Ga, with 4 N at 1.84 to 2.00 Å. A 4-fold site of Ga is empty, 3.15 Å from the Fe.", "relaxation_energy_eV": {"HSE06": 0.55, "DD-r²SCAN": 0.61, "HISS": 0.7, "r²SCAN": 0.34}, "phonon_energy_meV": {"HSE06": 36, "DD-r²SCAN": 38, "HISS": 39, "r²SCAN": 33}, "Huang_Rhys_factor": {"HSE06": 13.0, "DD-r²SCAN": 14.0, "HISS": 16.0, "r²SCAN": 7.6}}, {"charge": -3, "net_spin_μB": 5, "structure_in_HSE06": "One Fe lies on a 4-fold site of Ga, with 4 N at 1.84 to 2.01 Å. A 4-fold site of Ga is empty, 3.15 Å from the Fe.", "relaxation_energy_eV": {"HSE06": 0.65, "DD-r²SCAN": 0.68, "HISS": 0.74, "r²SCAN": 0.5}, "phonon_energy_meV": {"HSE06": 40, "DD-r²SCAN": 41, "HISS": 43, "r²SCAN": 40}, "Huang_Rhys_factor": {"HSE06": 14.0, "DD-r²SCAN": 14.0, "HISS": 16.0, "r²SCAN": 11.0}}], "electron_capture": {"reaction": "Fe_Ga–v_Ga(-2) + e⁻ → Fe_Ga–v_Ga(-3)", "centre": "repulsive", "energy_released_eV": {"HSE06": 1.0, "DD-r²SCAN": 1.19, "HISS": 1.42, "r²SCAN": 0.64}, "barrier_on_the_curves_eV": {"HSE06": 0.04, "DD-r²SCAN": 0.09, "r²SCAN": 0.01}, "Marcus's_barrier_eV": {"HSE06": 0.07, "DD-r²SCAN": 0.12, "HISS": 0.17, "r²SCAN": 0.03}, "emitted_light_eV": {"HSE06": 0.35, "DD-r²SCAN": 0.51, "HISS": 0.67, "r²SCAN": 0.13}, "its_width_at_0_K_eV": {"HISS": 0.46}, "absorbed_light_that_frees_the_carrier_eV": {"HSE06": 1.55, "DD-r²SCAN": 1.8, "HISS": 2.12, "r²SCAN": 0.98}, "direct_multiphonon_cross_section_at_300_K_cm²": {"HSE06": 2e-20, "DD-r²SCAN": 1e-20, "HISS": 3.5e-21}, "its_range_among_the_hybrids_in_decades": 0.8, "in_HSE06": {"coupling_eV_per_u½Å": 0.014, "coupling_taken_at": "Fe_Ga–v_Ga(-2)", "Sommerfeld_factor_at_300_K": 0.0017, "coefficient_at_300_K_cm³_per_s": 5.3e-13, "cross_section_cm²": {"150 K": 1.9e-21, "450 K": 6.4e-20}, "its_activation_energy_near_300_K_eV": 0.08}}, "hole_capture": {"reaction": "Fe_Ga–v_Ga(-3) + h⁺ → Fe_Ga–v_Ga(-2)", "centre": "attractive", "energy_released_eV": {"HSE06": 2.21, "DD-r²SCAN": 2.5, "HISS": 2.64, "r²SCAN": 1.73}, "barrier_rests_on_an_extended_curve_in": "HSE06, DD-r²SCAN, HISS and r²SCAN", "barrier_on_the_curves_eV": {"HSE06": "1.2 to over 2.5, by where the extension begins"}, "Marcus's_barrier_eV": {"HSE06": 1.08, "DD-r²SCAN": 1.35, "HISS": 1.28, "r²SCAN": 1.01}, "emitted_light_eV": {"HSE06": 1.66, "DD-r²SCAN": 1.89, "HISS": 1.94, "r²SCAN": 1.39}, "its_width_at_0_K_eV": {"DD-r²SCAN": 0.39, "HISS": 0.44, "r²SCAN": 0.3}, "absorbed_light_that_frees_the_carrier_eV": {"HSE06": 2.86, "DD-r²SCAN": 3.18, "HISS": 3.39, "r²SCAN": 2.23}, "doubts_on_the_cross_section": "An attractive centre often captures much faster through its hydrogen-like states.", "direct_multiphonon_cross_section_at_300_K_cm²": {"DD-r²SCAN": "under 1e-24", "HISS": "under 1e-24", "r²SCAN": 7.3e-24}, "in_HSE06": {"coupling_eV_per_u½Å": 0.01, "coupling_taken_at": "Fe_Ga–v_Ga(-2)", "Sommerfeld_factor_at_300_K": 35.0}}, "agreement_between_methods": {"the_level_lies": {"in the gap's upper half": "HSE06, DD-r²SCAN, HISS and r²SCAN"}, "the_lower_barrier_on_the_curves_is": {"the electron's": "DD-r²SCAN, HISS and r²SCAN"}, "the_electron's_capture_is": {"inverted": "HSE06, DD-r²SCAN, HISS and r²SCAN"}, "the_hole's_capture_is": {"inverted": "HSE06, DD-r²SCAN, HISS and r²SCAN"}, "range_of_λ_among_the_hybrids_as_percent_of_its_mean": 18}, "atoms_in_HSE06": {"orbital_that_takes_the_carrier": "By Löwdin's projections at x = 0.5 and one k-point, which can make like atoms differ, it has 69% on N7 (mostly p), and 3% on the half of the atoms that is furthest from the defect.", "bonds_and_near_distances_that_change_most_Å_from_-2_to_-3": ["Ga1–N7 1.932 → 1.848", "Ga3–N7 1.921 → 1.840", "N7–Ga2 1.920 → 1.841", "N5–N6 3.454 → 3.520", "N1–N6 3.495 → 3.557", "N1–N5 3.502 → 3.547", "N4–Ga1 1.903 → 1.942", "Ga2–N9 1.963 → 1.998", "Ga1–N8 1.955 → 1.990"], "shortest_distances_between_a_vacancy's_neighbours_Å": ["N–N 3.45 → 3.52 (3.18 in the perfect crystal)", "N–N 3.52 → 3.52 (3.18 in the perfect crystal)", "N–N 3.50 → 3.55 (3.18 in the perfect crystal)", "N–N 3.50 → 3.56 (3.18 in the perfect crystal)", "N–N 3.54 → 3.53 (3.18 in the perfect crystal)", "N–N 3.57 → 3.55 (3.18 in the perfect crystal)"], "columns": "atom | place at x = 0, in Å from the defect's middle | move to x = 1, in Å | moments at x = 0 and 1, in μB | Bader charges likewise", "nearest_atoms": ["Fe1 | 0.00 -0.92 -1.28 | 0.00 0.01 0.00 | 3.99 3.99 | 1.57 1.56", "N1 | 0.01 -1.11 0.55 | -0.01 -0.03 -0.01 | 0.32 0.31 | -1.56 -1.56", "N2 | -1.63 -1.85 -1.98 | 0.00 0.00 0.00 | 0.13 0.13 | -1.69 -1.69", "N3 | 1.63 -1.85 -1.98 | 0.00 0.00 0.00 | 0.13 0.13 | -1.69 -1.69", "N4 | -0.01 0.96 -1.97 | 0.01 0.00 0.00 | 0.12 0.12 | -1.68 -1.69", "N5 | -1.72 1.93 0.58 | -0.04 0.01 -0.01 | 0.02 0.00 | -1.66 -1.67", "N6 | 0.02 0.93 3.39 | -0.02 -0.01 0.06 | 0.02 0.00 | -1.66 -1.67", "N7 | 1.82 1.97 0.55 | -0.05 -0.03 0.03 | 0.75 0.00 | -1.22 -1.67", "Ga1 | 1.57 1.83 -1.36 | 0.02 0.01 0.10 | 0.04 0.01 | 1.69 1.68", "Ga2 | 1.57 3.71 1.31 | 0.02 -0.08 -0.04 | 0.03 0.00 | 1.69 1.68", "Ga3 | 3.21 0.88 1.31 | -0.06 0.06 -0.04 | 0.03 0.00 | 1.69 1.68", "N8 | 1.59 3.69 -1.97 | 0.00 0.01 -0.01 | 0.01 0.01 | -1.69 -1.70", "N9 | 3.19 4.61 0.65 | 0.02 0.03 0.01 | 0.03 0.00 | -1.69 -1.70"]}, "curves_in_HSE06": {"columns": "x | Q in u½Å | the cell's energy in eV above its own minimum, of Fe_Ga–v_Ga(-2) | of Fe_Ga–v_Ga(-3). Brackets mark a point that the curve leaves out, as one charge's electrons are changing their state there or before it, and a dash one that wasn't obtained.", "points": ["-2.51 | -4.16 | 2.585 | (4.761)", "-1.81 | -3.01 | 1.389 | 3.618", "-1.17 | -1.95 | 0.594 | 2.246", "-0.57 | -0.94 | 0.140 | 1.207", "0.00 | 0.00 | 0.000 | 0.508", "0.25 | 0.41 | 0.027 | 0.290", "0.50 | 0.83 | 0.108 | 0.131", "0.75 | 1.24 | 0.239 | 0.033", "1.00 | 1.66 | (0.406) | 0.000", "1.52 | 2.51 | (0.614) | 0.147", "2.04 | 3.38 | – | 0.610", "2.56 | 4.24 | – | 1.410", "3.10 | 5.13 | – | 2.610"]}, "host_crystal": {"primitive_cell_Å": ["3.1839 0.0000 0.0000", "-1.5920 2.7574 0.0000", "0.0000 0.0000 5.1846"], "supercell_matrix": [[3, -1, 1], [-2, -3, 2], [1, -2, -2]], "nearest_image_Å": 12.6, "means_over_directions_in_r²SCAN": {"optical_permittivity": 5.43, "static_permittivity": 9.95, "mean_longitudinal_optical_phonon_meV": 91}, "masses_of_one_band_and_valley_in_HSE06": {"electron": {"density_of_states": 0.2, "harmonic_mean": 0.2}, "hole": {"density_of_states": 1.4, "harmonic_mean": 0.51}}}, "notes_on_the_results": {"notes_with_values_in_HSE06_unless_they_name_another_method": ["In the search for starts Fe_Ga–v_Ga(-2) had another spin within 0.1 eV, so its spin is undecided.", "In r²SCAN the search's lowest Fe_Ga–v_Ga(-2) had a net spin of 4 μB, but that method's values here are at HSE06's spin.", "At the other charge's structure Fe_Ga–v_Ga(-2) has a lower electronic state than the one whose values are given: by 0.18 eV in r²SCAN (net spin 4 μB).", "This Fe_Ga–v_Ga(-3) lies 0.03 eV above the lowest that was found at that charge. The level between the two charges' lowest states is at 2.18 eV from the valence band's edge.", "In HSE06 the range of the hole's barrier includes an extension from a point at which two orbitals seem to mix, which tends to be too high.", "In HSE06 the carrier changes its orbital on the defect between the minima. The curves keep to one orbital, so barriers beyond that change are less sure."]}, "run_times": ["HSE06 relaxation and search for lower electronic states in our DFT code, 3 runs (155 atoms): 28 to 36 s each on one H100.", "HSE06 in our DFT code: both charges' relaxations, the points of both curves, and the searches for lower electronic states (155 atoms): 269 s on one H100.", "HSE06 relaxation of the perfect supercell, and band edges in the primitive cell, in our DFT code (156 atoms): 19 s on one H200.", "HSE06 electron–phonon couplings with the band edges in our DFT code (155 atoms): 159 s on one H100.", "DD-r²SCAN in our DFT code: both charges' relaxations, the points of both curves, and the searches for lower electronic states (155 atoms): 352 s on one H100.", "DD-r²SCAN relaxation of the perfect supercell, and band edges in the primitive cell, in our DFT code (156 atoms): 17 s on one H200.", "HISS in our DFT code: both charges' relaxations, the points of both curves, and the searches for lower electronic states (155 atoms): 276 s on one H100.", "HISS relaxation of the perfect supercell, and band edges in the primitive cell, in our DFT code (156 atoms): 28 s on one H200.", "r²SCAN in our DFT code: both charges' relaxations, the points of both curves, and the searches for lower electronic states (155 atoms): 839 s on 32 vCPUs (AMD EPYC).", "r²SCAN relaxation of the perfect supercell, and band edges in the primitive cell, in our DFT code (156 atoms): 12 s on one H200."]}